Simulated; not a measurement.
{"formula": "CaSiP2", "space_group": "I-42d", "property": "effective masses", "method": {"name": "r²SCAN without spin–orbit coupling or phonons, as the bare bands' conductivity masses, averaged over each edge's carriers at 300 K", "program": "The DFT code and BoltzTraP2 26.3.1", "known_error": "In our tests against HSE06 with spin–orbit coupling, r²SCAN's mean masses were 8% off for the electrons of 12 semiconductors and 13% off for the holes of nine, which were mostly too light."}, "notes": ["A carrier's mass is the harmonic mean over directions.", "The distance to the next band is the least at one k-point, among the states within 0.1 eV of the edge.", "Coordinates of k are in the reciprocal axes of the conventional cell.", "The remaining notes are on the crystal's structure and ground state.", "The gap in r²SCAN is typically 20 to 30% too narrow, by our tests."], "caution": "The crystal's structure or ground state is in some doubt; see the notes after the results.", "structure": {"cell": {"a": 6.594, "c": 7.969}, "sites": [["Ca", "4a", 0, 0, 0], ["Si", "4b", 0, 0, 0.5], ["P", "8d", 0.3278, 0.25, 0.125]], "relaxed_in": "r²SCAN", "starting_structure": "a calculated one from the Alexandria database"}, "values": {"electron_mass_mₑ": 0.64, "electron_density_of_states_mass_mₑ": 1.6, "effective_density_of_conduction_states_at_300_K_per_cm3": 4.9e+19, "conduction_bottom_at": "near k = (0.67, 0, 0)", "distance_to_the_next_conduction_band_eV": 0.24, "hole_mass_mₑ": 0.46, "hole_masses_by_direction_mₑ": {"in the ab plane": 0.66, "along c": 0.29}, "hole_density_of_states_mass_mₑ": 0.48, "effective_density_of_valence_states_at_300_K_per_cm3": 8.3e+18, "valence_top_at": "Γ", "distance_to_the_next_valence_band_eV": 1.17}, "ground_state": {"method": "r²SCAN", "program": "dft", "energy_above_hull_meV_per_atom": 27, "magnetic_order": "none"}, "notes_on_the_results": {"notes": ["The remaining notes are on the crystal's structure and ground state.", "Another structure of this formula, one from the Materials Project in space group P4_12_12, lies 13 meV per atom below the crystal."]}, "run_times": {"this_property": ["r²SCAN single point with band energies, 2 runs (8 atoms, 75 k-points): 15 s (bands at 40 k-points) and 15 s (bands at 81 k-points) on 4 vCPUs (AMD EPYC).", "r²SCAN single point with band energies, 4 runs (8 atoms, 75 k-points): from 8 s (bands at 320 k-points) to 13 s (bands at 242 k-points) on 16 vCPUs, summing to 42 s.", "BoltzTraP2, band interpolation and Boltzmann transport (8 atoms, 3 bands, 571 irreducible k-points): 15 s on 4 vCPUs (Intel Xeon).", "Together these used 14 vCPU-minutes."]}}